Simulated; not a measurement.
{"formula": "Sn2SeS3", "space_group": "P-1", "property": "band gap under pressure", "method": {"name": "r²SCAN+rVV10, from cells of slightly less and more volume with the shape and atoms relaxed, at 0 K", "program": "dft", "known_error": "In our tests of r²SCAN on nine mostly stiff crystals without moments, the gap's dE/d ln V was on average 1.0 eV from the measured one and its dE/dP 7 meV per GPa, though a soft crystal's error per GPa can be many times that."}, "notes": ["Its molecules, chains or layers are only weakly bound to one another, so the modulus, and any slope per GPa, is rough.", "The slopes leave out spin–orbit coupling, which can change them."], "caution": "Some of these results are doubtful; see the notes after them.", "values": {"gap_slope_with_pressure_meV_per_GPa": -180, "gap_slope_with_log_volume_eV": 4.33, "least_direct_gap_slope_with_log_volume_eV": null, "hydrostatic_bulk_modulus_GPa": 24.1}, "structure": {"cell": {"a": 6.5, "b": 7.401, "c": 7.402, "alpha": 60.02, "beta": 89.59, "gamma": 73.06}, "sites": [["Sn", "2i", 0.0007, 0.2488, 0.0018], ["Sn", "2i", -0.001, 0.2479, 0.5], ["Se", "2i", 0.2623, 0.4941, 0.3756], ["S", "2i", 0.2363, 0.0038, 0.8712], ["S", "2i", 0.2366, 0.5037, 0.872], ["S", "2i", 0.2374, 0.0038, 0.3722]], "relaxed_in": "r²SCAN+rVV10", "starting_structure": "a calculated one from the Open Quantum Materials Database"}, "ground_state": {"method": "r²SCAN+rVV10", "program": "dft", "energy_above_hull_meV_per_atom": 8, "band_gap_eV": 1.1, "band_gap_with_spin_orbit_eV": 1.09, "magnetic_order": "none"}, "notes_on_the_results": {"notes": ["With 2% less and more volume (steps of 0.02 in ln V), and the shape and atoms relaxed, the pressure changes by +0.54 and −0.42 GPa, which is a bulk modulus of 24.1 GPa. Each 1% of volume changes a by 0.74%, b by 0.10% and c by 0.10%, and the angles too.", "The r²SCAN+rVV10 gap changes by −89 meV when squeezed and by +85 meV when stretched, so dE/d ln V is 4.33 eV and dE/dP is −180.0 meV per GPa.", "The least direct gap changes by −105 meV when squeezed and by +68 meV when stretched. Those make no single slope. The squeezed side alone gives a dE/d ln V of 5.25 eV and the stretched side 3.38, and neither counts as a result.", "The remaining notes are on the crystal's structure and ground state.", "At its size, the gap in r²SCAN+rVV10 is typically 20 to 40% too narrow, by our tests, and can be under half the real one."]}, "run_times": {"this_property": ["r²SCAN+rVV10 relaxation in a fixed cell, 11 runs (12 atoms, 150 k-points): from 8 s (1 step) to 39 s (4 steps) on 16 vCPUs, summing to 3.9 min.", "r²SCAN+rVV10 single point with band energies, 3 runs (12 atoms, 36 k-points, bands at 38 k-points): 4 to 7 s each on 16 vCPUs (AMD EPYC), summing to 15 s.", "Together these used 67 vCPU-minutes."]}}